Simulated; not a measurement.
{"formula": "Hf3Cu4Si4", "space_group": "Immm", "property": "plasma frequency and Fermi velocity", "method": {"name": "r²SCAN", "program": "The DFT code and BoltzTraP2 26.3.1", "known_error": "In our tests on 28 metals, its plasma frequencies missed the measured ones by 13% in the median and were mostly too high, most of all in the magnets Fe and FeSn, at 1.7 and 2.6 times the measured."}, "notes": ["BoltzTraP2 interpolated the bands from 560 irreducible k-points. The sums over the Fermi surface are at 300 K, without spin–orbit coupling. The plasma frequency is Drude's, unscreened. All electrons are taken to have one mean free path λ, which isn't calculated. Correlations that make electrons heavier are left out."], "structure": {"cell": {"a": 3.896, "b": 6.33, "c": 12.944}, "sites": [["Hf", "2a", 0, 0, 0], ["Hf", "4j", 0.5, 0, 0.3758], ["Cu", "8l", 0, 0.3069, 0.3297], ["Si", "4h", 0, 0.1919, 0.5], ["Si", "4i", 0, 0, 0.2155]], "relaxed_in": "r²SCAN", "starting_structure": "a calculated one from the Materials Project"}, "values": {"plasma_frequency_eV": 3.67, "rms_fermi_velocity_1e5_m_per_s": 4.35, "resistivity_times_mean_free_path_1e-16_ohm_m2": 17.6, "lowest_plasma_frequency_eV": 3.32, "highest_plasma_frequency_eV": 4.2, "resistivity_times_mean_free_path_along_best_axis_1e-16_ohm_m2": 13.4, "resistivity_times_mean_free_path_along_worst_axis_1e-16_ohm_m2": 22.2}, "ground_state": {"method": "r²SCAN", "program": "dft", "energy_above_hull_meV_per_atom": 2, "magnetic_order": "none"}, "notes_on_the_results": {"notes": ["The plasma frequency is 4.20 eV along b, 3.44 along a and 3.32 along c, with a root mean square of 3.67.", "The resistivity times λ is 13.4 × 10⁻¹⁶ Ω m² along b, 19.6 along c and 22.2 along a, with a harmonic mean of 17.6."]}, "run_times": {"this_property": ["r²SCAN single point with band energies, 5 runs (11 atoms, 320 k-points): from 8 s (bands at 93 k-points) to 26 s (bands at 560 k-points) on 16 vCPUs, summing to 89 s.", "BoltzTraP2, band interpolation and Boltzmann transport, 3 runs (11 atoms, 5 bands): from 4 s (93 irreducible k-points) to 6 s (560 irreducible k-points) on 4 vCPUs (AMD EPYC), summing to 15 s.", "Together these used 25 vCPU-minutes."]}}